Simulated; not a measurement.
{"formula": "Cr2RhIr", "space_group": "Cmmm", "property": "Bader charges", "method": {"name": "r²SCAN, with Bader's analysis of the density", "program": "our DFT code", "known_error": "In our tests on over 100 crystals, our DFT code's and VASP's mean charges of an element differed by 0.01 e in the median, and by about 0.3 e at most, in perchlorates, where our DFT code's match a calculation with all the electrons."}, "notes": ["A Bader charge is not an oxidation state: in a salt it's usually smaller, and in an alloy it also counts how the atoms share the space.", "Our own script averages the atoms' charges, and gives any maximum of the density on a bond between two like atoms of a non-metal or metalloid to those atoms.", "Electrons between the atoms, as in an electride, count as an atom's unless the density has a maximum there.", "The values leave out spin–orbit coupling.", "The remaining notes are on the crystal's structure and ground state.", "r²SCAN puts the magnetic metals Cr, Fe and Co too low in energy beside many of their compounds, so one that has been made can seem unstable, most of all where that element is among its competing phases.", "r²SCAN can give a metal moments that are too large, or that the real one lacks, and can choose the wrong order.", "r²SCAN's large moments on Cr made several metals' volumes over 5% too large in our tests."], "values": {"mean_charges_e": {"Cr": 0.88, "Rh": -0.71, "Ir": -1.05}, "mean_basin_volumes_Å3": {"Cr": 9.9, "Rh": 16.3, "Ir": 18.3}}, "structure": {"cell": {"a": 5.439, "b": 7.368, "c": 2.718}, "sites": [["Cr", "4e", 0.25, 0.25, 0], ["Rh", "2c", 0.5, 0, 0.5], ["Ir", "2d", 0, 0, 0.5]], "relaxed_in": "r²SCAN", "starting_structure": "a calculated one from the Alexandria database"}, "ground_state": {"method": "r²SCAN", "program": "our DFT code", "energy_above_hull_meV_per_atom": 9, "magnetic_order": "antiferromagnetic"}, "run_times": {"this_property": ["Our DFT code, r²SCAN single point with Bader charges (8 atoms, 10×10×10 k-mesh, spin-polarised): 29 s on 16 vCPUs (AMD EPYC)."]}}